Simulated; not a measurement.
{"formula": "Sc2(SeO4)3", "space_group": "P2_1/c", "property": "electric field gradients and quadrupole couplings", "method": {"name": "r²SCAN", "program": "dft", "known_error": "In our tests on 74 crystals, 83 quadrupole couplings of various elements lay typically 10% from the measured ones, and within 25% four times in five, though small ones can be far off."}, "notes": ["The gradients are for atoms at rest. Vzz is the tensor's principal value of largest size. A coupling is the size of eQVzz/h, for the isotope's tabulated quadrupole moment Q (Stone, IAEA, INDC(NDS)-0833, 2021). A site's number counts its element's sites in the structure's order.", "The remaining notes are on the crystal's structure and ground state.", "The gap in r²SCAN is typically 20 to 30% too narrow, by our tests."], "caution": "Some of these results are doubtful; see the notes after them.", "structure": {"cell": {"a": 8.913, "b": 9.224, "c": 15.2, "beta": 124.86}, "sites": [["Sc", "4e", 0.1315, 0.0318, 0.3844], ["Sc", "4e", 0.3691, 0.0335, 0.1175], ["Se", "4e", 0.0416, 0.7472, 0.5068], ["Se", "4e", 0.2453, 0.1229, 0.849], ["Se", "4e", 0.4672, 0.6167, 0.8569], ["O", "4e", 0.0158, 0.625, 0.9246], ["O", "4e", 0.0351, 0.6875, 0.1049], ["O", "4e", 0.0584, 0.0262, 0.777], ["O", "4e", 0.1239, 0.1312, 0.0645], ["O", "4e", 0.2024, 0.2034, 0.3262], ["O", "4e", 0.2382, 0.6676, 0.5565], ["O", "4e", 0.3212, 0.0772, 0.5459], ["O", "4e", 0.3337, 0.6064, 0.8987], ["O", "4e", 0.3396, 0.0895, 0.9759], ["O", "4e", 0.388, 0.0817, 0.8182], ["O", "4e", 0.3953, 0.0002, 0.2601], ["O", "4e", 0.4635, 0.7194, 0.3149]], "relaxed_in": "r²SCAN", "starting_structure": "a measured one from the Crystallography Open Database"}, "values": {"sites": {"Sc1": {"Vzz_1e21_V_per_m2": 1.3, "asymmetry": 0.64, "Vzz_axis": "towards a neighbouring O", "isotope": "45Sc", "quadrupole_coupling_size_MHz": 6.93, "highest_NQR_line_MHz": 1.42}, "Sc2": {"Vzz_1e21_V_per_m2": 1.16, "asymmetry": 0.57, "Vzz_axis": "at 69° to its shortest bond (to O)", "isotope": "45Sc", "quadrupole_coupling_size_MHz": 6.16, "highest_NQR_line_MHz": 1.28}, "Se1": {"Vzz_1e21_V_per_m2": -1.87, "asymmetry": 0.5}, "Se2": {"Vzz_1e21_V_per_m2": 2.48, "asymmetry": 0.59}, "Se3": {"Vzz_1e21_V_per_m2": -1.65, "asymmetry": 0.97}, "O1": {"Vzz_1e21_V_per_m2": 17.3, "asymmetry": 0.03, "isotope": "17O", "quadrupole_coupling_size_MHz": 10.7, "highest_NQR_line_MHz": 3.21}, "O2": {"Vzz_1e21_V_per_m2": 17.8, "asymmetry": 0.07, "isotope": "17O", "quadrupole_coupling_size_MHz": 11.0, "highest_NQR_line_MHz": 3.3}, "O3": {"Vzz_1e21_V_per_m2": 17.5, "asymmetry": 0.05, "isotope": "17O", "quadrupole_coupling_size_MHz": 10.8, "highest_NQR_line_MHz": 3.25}, "O4": {"Vzz_1e21_V_per_m2": 17.2, "asymmetry": 0.04, "isotope": "17O", "quadrupole_coupling_size_MHz": 10.6, "highest_NQR_line_MHz": 3.19}, "O5": {"Vzz_1e21_V_per_m2": 17.4, "asymmetry": 0.05, "isotope": "17O", "quadrupole_coupling_size_MHz": 10.8, "highest_NQR_line_MHz": 3.23}, "O6": {"Vzz_1e21_V_per_m2": 17.6, "asymmetry": 0.07, "isotope": "17O", "quadrupole_coupling_size_MHz": 10.9, "highest_NQR_line_MHz": 3.27}, "O7": {"Vzz_1e21_V_per_m2": 17.2, "asymmetry": 0.07, "isotope": "17O", "quadrupole_coupling_size_MHz": 10.6, "highest_NQR_line_MHz": 3.19}, "O8": {"Vzz_1e21_V_per_m2": 17.5, "asymmetry": 0.07, "isotope": "17O", "quadrupole_coupling_size_MHz": 10.8, "highest_NQR_line_MHz": 3.24}, "O9": {"Vzz_1e21_V_per_m2": 17.3, "asymmetry": 0.01, "isotope": "17O", "quadrupole_coupling_size_MHz": 10.7, "highest_NQR_line_MHz": 3.21}, "O10": {"Vzz_1e21_V_per_m2": 17.4, "asymmetry": 0.11, "isotope": "17O", "quadrupole_coupling_size_MHz": 10.8, "highest_NQR_line_MHz": 3.23}, "O11": {"Vzz_1e21_V_per_m2": 17.3, "asymmetry": 0.04, "isotope": "17O", "quadrupole_coupling_size_MHz": 10.7, "highest_NQR_line_MHz": 3.22}, "O12": {"Vzz_1e21_V_per_m2": 17.6, "asymmetry": 0.06, "isotope": "17O", "quadrupole_coupling_size_MHz": 10.9, "highest_NQR_line_MHz": 3.26}}}, "ground_state": {"method": "r²SCAN", "program": "dft", "energy_above_hull_meV_per_atom": 0, "magnetic_order": "none"}, "notes_on_the_results": {"notes": ["Where the asymmetry is near 1, Vzz's sign and axis say little."]}, "run_times": {"this_property": ["r²SCAN single point with electric field gradients (68 atoms, 36 k-points): 39 s on 16 vCPUs (AMD EPYC)."]}}